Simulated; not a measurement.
{"material": "amorphous Sr₀.₉Si₀.₁O₁.₁ on GaN", "family": "amorphous insulators on GaN and silicon carbide", "design": {"channel": "GaN", "host": "Sr", "guest": "Si", "share": 0.1, "nitrogen": 0}, "what": "one periodic stack of amorphous Sr₀.₉Si₀.₁O₁.₁ and GaN(0001), with two interfaces", "formula": "Ga120Sr46H18N120O65Si5", "method": "Quenched from the melt with the learned potential PET-MAD, and partly relaxed in r²SCAN with the channel's inner planes held. The barriers use this stack's line-up, HSE06 edges for the channel, and dielectric-dependent PBE0 edges for the vibrating glass. The channel is two mirrored halves, whose backs are capped with hydrogen and face each other across a gap.", "check_against_measurements": {"summary": "Barriers for holes were compared with 18 photoemission values from three groups, mostly of simple oxides on GaN. A change of insulator within one group's values was 0.63 eV off, against 1.03 eV for predicting no change, but among the metal oxides alone it was hardly better than predicting no change. Barriers for electrons failed the same check (1.6 eV off, no better than no change), and oxynitrides, the interface's own dipole and the other properties are unchecked.", "properties": {"barrier for holes": {"bar": "missed, with an error in a change of 0.63 eV, where 0.5 was allowed and predicting no change gives 1.03", "least_change_taken_as_resolved": "0.65 eV"}}, "failed": {"barrier for electrons": "an error in a change of 1.63 eV, against a bar of 0.50 and 1.60 for predicting no change"}}, "known_limit": "Against 12 measured cases on GaN and SiC, ten of this method's conduction edges were within about 0.8 eV, as often high as low. MgO's was about 3 eV too low, and that of an oxide of Al and Ti 1.5 eV too high. So a change in the barrier for electrons between insulators was no better than predicting none.", "caveats": ["By our own rule, a cell is partly crystallised if its cations' strongest Bragg peak is over half a perfect crystal's. Glassy ones have 0.15 to 0.4 of it, and some lie between.", "The hybrid's gaps of these glasses can miss those of real films by about 2 eV either way. Silica's is 9.9 eV against a measured 8.9 (Afanas'ev and Stesmans, 2000), and MgO's barriers on GaN are 2.3 eV for holes and 0.1 for electrons, against a measured 1.2 and 2.8 (Supardan and colleagues, 2019)."], "quench_ps": 13.8, "partly_crystallised": false, "strongest_bragg_peak_of_the_cations": 0.403, "barriers_ev": {"electrons": 2.374, "holes": -0.812}, "r2scan_gap_at_one_k_point_ev": 0.466, "largest_force_left_ev_angstrom": 0.464, "structure_from_learned_potential": {"lattice_angstrom": [[9.567, 5.524, 0.0], [-9.567, 5.524, 0.0], [0.0, 0.0, 52.06]], "sites_fractional": [["Ga", 0.9984, 0.4986, 0.5431], ["Ga", 0.1635, 0.8298, 0.5321], ["Ga", 0.9978, 0.998, 0.5401], ["Ga", 0.1659, 0.3269, 0.5405], ["Ga", 0.3333, 0.6676, 0.5383], ["Ga", 0.3348, 0.1659, 0.5378], ["Ga", 0.5037, 0.4931, 0.5393], ["Ga", 0.6609, 0.8276, 0.5396], ["Ga", 0.5011, 0.9979, 0.5394], ["Ga", 0.6709, 0.3348, 0.536], ["Ga", 0.8331, 0.6657, 0.5423], ["Ga", 0.8324, 0.1627, 0.5299], ["N", 0.1636, 0.6614, 0.527], ["N", 0.3342, 0.997, 0.5268], ["N", 0.1667, 0.1629, 0.5266], ["N", 0.3347, 0.4983, 0.5284], ["N", 0.499, 0.8323, 0.5259], ["N", 0.5005, 0.3298, 0.5249], ["N", 0.666, 0.6642, 0.5277], ["N", 0.8277, 0.9925, 0.526], ["N", 0.6642, 0.1629, 0.5256], ["N", 0.8385, 0.5028, 0.5271], ["N", 0.9976, 0.8316, 0.5266], ["N", 0.0007, 0.3331, 0.5271], ["Ga", 0.166, 0.6639, 0.4886], ["Ga", 0.335, 0.0013, 0.4883], ["Ga", 0.1665, 0.1663, 0.4893], ["Ga", 0.3342, 0.4995, 0.4898], ["Ga", 0.5004, 0.8332, 0.4888], ["Ga", 0.4998, 0.3337, 0.4882], ["Ga", 0.6668, 0.6659, 0.4898], ["Ga", 0.8325, 0.9962, 0.488], ["Ga", 0.6642, 0.1662, 0.4876], ["Ga", 0.8355, 0.502, 0.4897], ["Ga", 0.9973, 0.8327, 0.4887], ["Ga", 0.0032, 0.3366, 0.4887], ["N", 0.0, 0.5, 0.4768], ["N", 0.1667, 0.8333, 0.4768], ["N", 0.0, 0.0, 0.4768], ["N", 0.1667, 0.3333, 0.4768], ["N", 0.3333, 0.6667, 0.4768], ["N", 0.3333, 0.1667, 0.4768], ["N", 0.5, 0.5, 0.4768], ["N", 0.6667, 0.8333, 0.4768], ["N", 0.5, 0.0, 0.4768], ["N", 0.6667, 0.3333, 0.4768], ["N", 0.8333, 0.6667, 0.4768], ["N", 0.8333, 0.1667, 0.4768], ["Ga", 0.0, 0.5, 0.4392], ["Ga", 0.1667, 0.8333, 0.4392], ["Ga", 0.0, 0.0, 0.4392], ["Ga", 0.1667, 0.3333, 0.4392], ["Ga", 0.3333, 0.6667, 0.4392], ["Ga", 0.3333, 0.1667, 0.4392], ["Ga", 0.5, 0.5, 0.4392], ["Ga", 0.6667, 0.8333, 0.4392], ["Ga", 0.5, 0.0, 0.4392], ["Ga", 0.6667, 0.3333, 0.4392], ["Ga", 0.8333, 0.6667, 0.4392], ["Ga", 0.8333, 0.1667, 0.4392], ["N", 0.1667, 0.6667, 0.4269], ["N", 0.3333, 1.0, 0.4269], ["N", 0.1667, 0.1667, 0.4269], ["N", 0.3333, 0.5, 0.4269], ["N", 0.5, 0.8333, 0.4269], ["N", 0.5, 0.3333, 0.4269], ["N", 0.6667, 0.6667, 0.4269], ["N", 0.8333, 1.0, 0.4269], ["N", 0.6667, 0.1667, 0.4269], ["N", 0.8333, 0.5, 0.4269], ["N", 0.0, 0.8333, 0.4269], ["N", 1.0, 0.3333, 0.4269], ["Ga", 0.1667, 0.6667, 0.3893], ["Ga", 0.3333, 1.0, 0.3893], ["Ga", 0.1667, 0.1667, 0.3893], ["Ga", 0.3333, 0.5, 0.3893], ["Ga", 0.5, 0.8333, 0.3893], ["Ga", 0.5, 0.3333, 0.3893], ["Ga", 0.6667, 0.6667, 0.3893], ["Ga", 0.8333, 1.0, 0.3893], ["Ga", 0.6667, 0.1667, 0.3893], ["Ga", 0.8333, 0.5, 0.3893], ["Ga", 0.0, 0.8333, 0.3893], ["Ga", 1.0, 0.3333, 0.3893], ["N", 0.0, 0.5, 0.377], ["N", 0.1667, 0.8333, 0.377], ["N", 0.0, 0.0, 0.377], ["N", 0.1667, 0.3333, 0.377], ["N", 0.3333, 0.6667, 0.377], ["N", 0.3333, 0.1667, 0.377], ["N", 0.5, 0.5, 0.377], ["N", 0.6667, 0.8333, 0.377], ["N", 0.5, 0.0, 0.377], ["N", 0.6667, 0.3333, 0.377], ["N", 0.8333, 0.6667, 0.377], ["N", 0.8333, 0.1667, 0.377], ["Ga", 0.0, 0.5, 0.3394], ["Ga", 0.1667, 0.8333, 0.3394], ["Ga", 0.0, 0.0, 0.3394], ["Ga", 0.1667, 0.3333, 0.3394], ["Ga", 0.3333, 0.6667, 0.3394], ["Ga", 0.3333, 0.1667, 0.3394], ["Ga", 0.5, 0.5, 0.3394], ["Ga", 0.6667, 0.8333, 0.3394], ["Ga", 0.5, 0.0, 0.3394], ["Ga", 0.6667, 0.3333, 0.3394], ["Ga", 0.8333, 0.6667, 0.3394], ["Ga", 0.8333, 0.1667, 0.3394], ["N", 0.1667, 0.6667, 0.3271], ["N", 0.3333, 1.0, 0.3271], ["N", 0.1667, 0.1667, 0.3271], ["N", 0.3333, 0.5, 0.3271], ["N", 0.5, 0.8333, 0.3271], ["N", 0.5, 0.3333, 0.3271], ["N", 0.6667, 0.6667, 0.3271], ["N", 0.8333, 1.0, 0.3271], ["N", 0.6667, 0.1667, 0.3271], ["N", 0.8333, 0.5, 0.3271], ["N", 0.0, 0.8333, 0.3271], ["N", 1.0, 0.3333, 0.3271], ["H", 0.3333, 1.0, 0.3075], ["H", 0.1667, 0.1667, 0.3075], ["H", 0.3333, 0.5, 0.3075], ["H", 0.5, 0.8333, 0.3075], ["H", 0.6667, 0.6667, 0.3075], ["H", 0.6667, 0.1667, 0.3075], ["H", 0.8333, 0.5, 0.3075], ["H", 0.0, 0.8333, 0.3075], ["H", 1.0, 0.3333, 0.3075], ["Ga", 0.9994, 0.4997, 0.996], ["Ga", 0.173, 0.8393, 0.0006], ["Ga", 0.0015, 0.0001, 0.0005], ["Ga", 0.1654, 0.3357, 0.0022], ["Ga", 0.3333, 0.6728, 0.9991], ["Ga", 0.3371, 0.172, 0.0082], ["Ga", 0.4974, 0.5076, 0.9983], ["Ga", 0.6673, 0.8331, 0.007], ["Ga", 0.5077, 0.0082, 0.0008], ["Ga", 0.6678, 0.3381, 0.9962], ["Ga", 0.8355, 0.6697, 0.9953], ["Ga", 0.8355, 0.1702, 0.0019], ["N", 0.1657, 0.6686, 0.0116], ["N", 0.3392, 0.0052, 0.0137], ["N", 0.1668, 0.1673, 0.0135], ["N", 0.331, 0.5054, 0.0121], ["N", 0.5011, 0.8364, 0.0127], ["N", 0.5028, 0.3419, 0.0117], ["N", 0.6701, 0.6671, 0.012], ["N", 0.8352, 0.0006, 0.0133], ["N", 0.6701, 0.1739, 0.0121], ["N", 0.8339, 0.5039, 0.01], ["N", 0.0024, 0.8347, 0.011], ["N", 0.0002, 0.3375, 0.0131], ["Ga", 0.1653, 0.6652, 0.0492], ["Ga", 0.3335, 0.9985, 0.0513], ["Ga", 0.165, 0.1666, 0.0513], ["Ga", 0.3336, 0.5014, 0.0497], ["Ga", 0.4982, 0.833, 0.0507], ["Ga", 0.5041, 0.3374, 0.0501], ["Ga", 0.6681, 0.6647, 0.05], ["Ga", 0.8349, 0.0015, 0.0511], ["Ga", 0.6672, 0.1687, 0.0497], ["Ga", 0.8343, 0.5008, 0.048], ["Ga", 0.9994, 0.832, 0.0492], ["Ga", 0.0001, 0.3355, 0.0501], ["N", 0.0, 0.5, 0.0622], ["N", 0.1667, 0.8333, 0.0622], ["N", 0.0, 0.0, 0.0622], ["N", 0.1667, 0.3333, 0.0622], ["N", 0.3333, 0.6667, 0.0622], ["N", 0.3333, 0.1667, 0.0622], ["N", 0.5, 0.5, 0.0622], ["N", 0.6667, 0.8333, 0.0622], ["N", 0.5, 0.0, 0.0622], ["N", 0.6667, 0.3333, 0.0622], ["N", 0.8333, 0.6667, 0.0622], ["N", 0.8333, 0.1667, 0.0622], ["Ga", 0.0, 0.5, 0.0998], ["Ga", 0.1667, 0.8333, 0.0998], ["Ga", 0.0, 0.0, 0.0998], ["Ga", 0.1667, 0.3333, 0.0998], ["Ga", 0.3333, 0.6667, 0.0998], ["Ga", 0.3333, 0.1667, 0.0998], ["Ga", 0.5, 0.5, 0.0998], ["Ga", 0.6667, 0.8333, 0.0998], ["Ga", 0.5, 0.0, 0.0998], ["Ga", 0.6667, 0.3333, 0.0998], ["Ga", 0.8333, 0.6667, 0.0998], ["Ga", 0.8333, 0.1667, 0.0998], ["N", 0.1667, 0.6667, 0.1121], ["N", 0.3333, 1.0, 0.1121], ["N", 0.1667, 0.1667, 0.1121], ["N", 0.3333, 0.5, 0.1121], ["N", 0.5, 0.8333, 0.1121], ["N", 0.5, 0.3333, 0.1121], ["N", 0.6667, 0.6667, 0.1121], ["N", 0.8333, 1.0, 0.1121], ["N", 0.6667, 0.1667, 0.1121], ["N", 0.8333, 0.5, 0.1121], ["N", 0.0, 0.8333, 0.1121], ["N", 1.0, 0.3333, 0.1121], ["Ga", 0.1667, 0.6667, 0.1497], ["Ga", 0.3333, 1.0, 0.1497], ["Ga", 0.1667, 0.1667, 0.1497], ["Ga", 0.3333, 0.5, 0.1497], ["Ga", 0.5, 0.8333, 0.1497], ["Ga", 0.5, 0.3333, 0.1497], ["Ga", 0.6667, 0.6667, 0.1497], ["Ga", 0.8333, 1.0, 0.1497], ["Ga", 0.6667, 0.1667, 0.1497], ["Ga", 0.8333, 0.5, 0.1497], ["Ga", 0.0, 0.8333, 0.1497], ["Ga", 1.0, 0.3333, 0.1497], ["N", 0.0, 0.5, 0.162], ["N", 0.1667, 0.8333, 0.162], ["N", 0.0, 0.0, 0.162], ["N", 0.1667, 0.3333, 0.162], ["N", 0.3333, 0.6667, 0.162], ["N", 0.3333, 0.1667, 0.162], ["N", 0.5, 0.5, 0.162], ["N", 0.6667, 0.8333, 0.162], ["N", 0.5, 0.0, 0.162], ["N", 0.6667, 0.3333, 0.162], ["N", 0.8333, 0.6667, 0.162], ["N", 0.8333, 0.1667, 0.162], ["Ga", 0.0, 0.5, 0.1996], ["Ga", 0.1667, 0.8333, 0.1996], ["Ga", 0.0, 0.0, 0.1996], ["Ga", 0.1667, 0.3333, 0.1996], ["Ga", 0.3333, 0.6667, 0.1996], ["Ga", 0.3333, 0.1667, 0.1996], ["Ga", 0.5, 0.5, 0.1996], ["Ga", 0.6667, 0.8333, 0.1996], ["Ga", 0.5, 0.0, 0.1996], ["Ga", 0.6667, 0.3333, 0.1996], ["Ga", 0.8333, 0.6667, 0.1996], ["Ga", 0.8333, 0.1667, 0.1996], ["N", 0.1667, 0.6667, 0.2118], ["N", 0.3333, 1.0, 0.2118], ["N", 0.1667, 0.1667, 0.2118], ["N", 0.3333, 0.5, 0.2118], ["N", 0.5, 0.8333, 0.2118], ["N", 0.5, 0.3333, 0.2118], ["N", 0.6667, 0.6667, 0.2118], ["N", 0.8333, 1.0, 0.2118], ["N", 0.6667, 0.1667, 0.2118], ["N", 0.8333, 0.5, 0.2118], ["N", 0.0, 0.8333, 0.2118], ["N", 1.0, 0.3333, 0.2118], ["H", 0.3333, 1.0, 0.2314], ["H", 0.1667, 0.1667, 0.2314], ["H", 0.3333, 0.5, 0.2314], ["H", 0.5, 0.8333, 0.2314], ["H", 0.6667, 0.6667, 0.2314], ["H", 0.6667, 0.1667, 0.2314], ["H", 0.8333, 0.5, 0.2314], ["H", 0.0, 0.8333, 0.2314], ["H", 1.0, 0.3333, 0.2314], ["O", 0.5057, 0.4472, 0.5746], ["O", 0.5928, 0.6855, 0.7344], ["O", 0.3446, 0.703, 0.5737], ["O", 0.9012, 0.6645, 0.7078], ["O", 0.2247, 0.8775, 0.9661], ["O", 0.894, 0.0426, 0.7453], ["Sr", 0.1649, 0.6651, 0.6201], ["Sr", 0.0552, 0.8282, 0.8728], ["O", 0.6852, 0.705, 0.6518], ["Sr", 0.506, 0.7592, 0.6611], ["O", 0.9838, 0.694, 0.6364], ["O", 0.1604, 0.0499, 0.8471], ["Sr", 0.0661, 0.5087, 0.8736], ["O", 0.8669, 0.4406, 0.8367], ["O", 0.0041, 0.4906, 0.9613], ["O", 0.6193, 0.9899, 0.6831], ["O", 0.4012, 0.4665, 0.6842], ["Sr", 0.8647, 0.8816, 0.9273], ["Sr", 0.5105, 0.4334, 0.6477], ["Sr", 0.9432, 0.9745, 0.8219], ["Sr", 0.791, 0.1945, 0.8529], ["O", 0.6249, 0.0884, 0.747], ["O", 0.8742, 0.3316, 0.6298], ["Si", 0.0019, 0.1688, 0.9558], ["Sr", 0.283, 0.4941, 0.939], ["Sr", 0.0407, 0.6956, 0.9374], ["O", 0.3398, 0.7156, 0.9638], ["Sr", 0.5246, 0.8588, 0.7275], ["O", 0.8353, 0.6766, 0.5762], ["O", 0.9517, 0.6106, 0.8973], ["Sr", 0.6303, 0.5565, 0.7022], ["O", 0.9883, 0.1749, 0.9255], ["O", 0.071, 0.3056, 0.8535], ["Sr", 0.0895, 0.4324, 0.8104], ["O", 0.6933, 0.6752, 0.8978], ["Sr", 0.3175, 0.9913, 0.8236], ["O", 0.5129, 0.9832, 0.5746], ["O", 0.4682, 0.8147, 0.6165], ["O", 0.5426, 0.3, 0.6136], ["Sr", 0.9351, 0.8269, 0.668], ["Sr", 0.5747, 0.6478, 0.819], ["Sr", 0.6429, 0.1732, 0.641], ["O", 0.6533, 0.3455, 0.6693], ["Sr", 0.1235, 0.1015, 0.7654], ["O", 0.924, 0.3233, 0.7042], ["Sr", 0.4348, 0.4736, 0.761], ["O", 0.5143, 0.4202, 0.8453], ["Si", 0.7298, 0.7789, 0.8721], ["O", 0.247, 0.0321, 0.7329], ["O", 0.7045, 0.5539, 0.7852], ["O", 0.0908, 0.9532, 0.9123], ["O", 0.3618, 0.1978, 0.7938], ["O", 0.6474, 0.3278, 0.9618], ["Sr", 0.9268, 0.4963, 0.6708], ["Sr", 0.933, 0.6392, 0.8072], ["O", 0.37, 0.1721, 0.5729], ["O", 0.0582, 0.0843, 0.6804], ["Sr", 0.6211, 0.4952, 0.9374], ["Sr", 0.3981, 0.8073, 0.8815], ["O", 0.501, 0.996, 0.9657], ["Sr", 0.4507, 0.1442, 0.7571], ["O", 0.808, 0.7331, 0.8499], ["Sr", 0.6117, 0.3381, 0.8135], ["O", 0.1595, 0.3161, 0.575], ["O", 0.764, 0.2868, 0.8904], ["O", 0.3481, 0.8833, 0.9236], ["O", 0.2867, 0.7226, 0.721], ["Si", 0.4904, 0.8359, 0.5859], ["Sr", 0.0876, 0.1509, 0.8847], ["Sr", 0.7979, 0.4969, 0.748], ["O", 0.0067, 0.0284, 0.9652], ["Sr", 0.1669, 0.1243, 0.6026], ["O", 0.2173, 0.3317, 0.7369], ["O", 0.2817, 0.3318, 0.6273], ["O", 0.3757, 0.335, 0.9155], ["Sr", 0.2253, 0.5082, 0.7023], ["O", 0.217, 0.772, 0.8512], ["O", 0.0034, 0.4903, 0.5776], ["Sr", 0.8263, 0.5027, 0.6044], ["O", 0.5653, 0.3511, 0.731], ["O", 0.5896, 0.1118, 0.8201], ["Sr", 0.1263, 0.7872, 0.7344], ["O", 0.144, 0.3003, 0.9672], ["O", 0.6219, 0.8169, 0.5753], ["Sr", 0.8657, 0.0724, 0.7021], ["O", 0.2816, 0.5791, 0.8966], ["Sr", 0.2732, 0.2899, 0.826], ["Sr", 0.0006, 0.3078, 0.7502], ["Sr", 0.4335, 0.499, 0.8811], ["O", 0.6563, 0.3186, 0.5708], ["O", 0.9486, 0.079, 0.6224], ["Sr", 0.7961, 0.8053, 0.7621], ["O", 0.0026, 0.1977, 0.7959], ["Sr", 0.0766, 0.2756, 0.6519], ["O", 0.8403, 0.9423, 0.8791], ["O", 0.5779, 0.7522, 0.8622], ["Sr", 0.2757, 0.2152, 0.704], ["O", 0.4846, 0.5365, 0.9649], ["O", 0.8573, 0.155, 0.9673], ["Sr", 0.9254, 0.2323, 0.5929], ["O", 0.337, 0.5002, 0.8012], ["O", 0.1795, 0.5551, 0.6565], ["O", 0.8381, 0.6925, 0.9604], ["O", 0.9737, 0.0017, 0.5735], ["O", 0.0256, 0.8654, 0.7859], ["Si", 0.3602, 0.866, 0.9538], ["Sr", 0.8083, 0.29, 0.9347], ["Sr", 0.3424, 0.4985, 0.5967], ["O", 0.975, 0.4961, 0.7738], ["Sr", 0.8121, 0.8385, 0.6053], ["O", 0.7221, 0.8681, 0.7992], ["Sr", 0.7359, 0.074, 0.7862], ["Sr", 0.2954, 0.1025, 0.9331], ["Sr", 0.6597, 0.2129, 0.7062], ["Sr", 0.7428, 0.4789, 0.8728], ["Si", 0.5149, 0.306, 0.5837]]}, "structure_after_r2scan": {"lattice_angstrom": [[9.567, 5.524, 0.0], [-9.567, 5.524, 0.0], [0.0, 0.0, 52.06]], "sites_fractional": [["Ga", 0.9978, 0.5013, 0.5436], ["Ga", 0.1642, 0.8322, 0.5326], ["Ga", 0.9958, 0.0008, 0.5404], ["Ga", 0.167, 0.3312, 0.5418], ["Ga", 0.3346, 0.6706, 0.5396], ["Ga", 0.3347, 0.1685, 0.5379], ["Ga", 0.502, 0.4957, 0.5403], ["Ga", 0.6622, 0.8308, 0.5398], ["Ga", 0.502, 0.0008, 0.5391], ["Ga", 0.6699, 0.3379, 0.5362], ["Ga", 0.8335, 0.6694, 0.5434], ["Ga", 0.8332, 0.1648, 0.531], ["N", 0.1651, 0.6642, 0.5273], ["N", 0.3346, 0.9997, 0.5266], ["N", 0.1664, 0.166, 0.527], ["N", 0.3349, 0.5017, 0.5285], ["N", 0.4991, 0.8342, 0.5259], ["N", 0.4997, 0.3331, 0.525], ["N", 0.6656, 0.666, 0.528], ["N", 0.827, 0.9947, 0.5256], ["N", 0.6656, 0.1665, 0.5257], ["N", 0.8382, 0.5061, 0.5273], ["N", 0.9985, 0.8348, 0.5269], ["N", 0.0008, 0.3354, 0.5275], ["Ga", 0.1664, 0.6641, 0.4891], ["Ga", 0.3349, 0.0015, 0.4886], ["Ga", 0.1663, 0.167, 0.4898], ["Ga", 0.3343, 0.5001, 0.4904], ["Ga", 0.5002, 0.833, 0.4892], ["Ga", 0.4997, 0.3343, 0.4885], ["Ga", 0.6666, 0.6659, 0.4903], ["Ga", 0.8322, 0.9968, 0.4883], ["Ga", 0.6648, 0.1666, 0.488], ["Ga", 0.8357, 0.5028, 0.4901], ["Ga", 0.9971, 0.833, 0.4892], ["Ga", 0.0032, 0.3368, 0.4893], ["N", 0.0, 0.5, 0.4768], ["N", 0.1667, 0.8333, 0.4768], ["N", 0.0, 0.0, 0.4768], ["N", 0.1667, 0.3333, 0.4768], ["N", 0.3333, 0.6667, 0.4768], ["N", 0.3333, 0.1667, 0.4768], ["N", 0.5, 0.5, 0.4768], ["N", 0.6667, 0.8333, 0.4768], ["N", 0.5, 0.0, 0.4768], ["N", 0.6667, 0.3333, 0.4768], ["N", 0.8333, 0.6667, 0.4768], ["N", 0.8333, 0.1667, 0.4768], ["Ga", 0.0, 0.5, 0.4392], ["Ga", 0.1667, 0.8333, 0.4392], ["Ga", 0.0, 0.0, 0.4392], ["Ga", 0.1667, 0.3333, 0.4392], ["Ga", 0.3333, 0.6667, 0.4392], ["Ga", 0.3333, 0.1667, 0.4392], ["Ga", 0.5, 0.5, 0.4392], ["Ga", 0.6667, 0.8333, 0.4392], ["Ga", 0.5, 0.0, 0.4392], ["Ga", 0.6667, 0.3333, 0.4392], ["Ga", 0.8333, 0.6667, 0.4392], ["Ga", 0.8333, 0.1667, 0.4392], ["N", 0.1667, 0.6667, 0.4269], ["N", 0.3333, 1.0, 0.4269], ["N", 0.1667, 0.1667, 0.4269], ["N", 0.3333, 0.5, 0.4269], ["N", 0.5, 0.8333, 0.4269], ["N", 0.5, 0.3333, 0.4269], ["N", 0.6667, 0.6667, 0.4269], ["N", 0.8333, 1.0, 0.4269], ["N", 0.6667, 0.1667, 0.4269], ["N", 0.8333, 0.5, 0.4269], ["N", 0.0, 0.8333, 0.4269], ["N", 1.0, 0.3333, 0.4269], ["Ga", 0.1667, 0.6667, 0.3893], ["Ga", 0.3333, 1.0, 0.3893], ["Ga", 0.1667, 0.1667, 0.3893], ["Ga", 0.3333, 0.5, 0.3893], ["Ga", 0.5, 0.8333, 0.3893], ["Ga", 0.5, 0.3333, 0.3893], ["Ga", 0.6667, 0.6667, 0.3893], ["Ga", 0.8333, 1.0, 0.3893], ["Ga", 0.6667, 0.1667, 0.3893], ["Ga", 0.8333, 0.5, 0.3893], ["Ga", 0.0, 0.8333, 0.3893], ["Ga", 1.0, 0.3333, 0.3893], ["N", 0.0, 0.5, 0.377], ["N", 0.1667, 0.8333, 0.377], ["N", 0.0, 0.0, 0.377], ["N", 0.1667, 0.3333, 0.377], ["N", 0.3333, 0.6667, 0.377], ["N", 0.3333, 0.1667, 0.377], ["N", 0.5, 0.5, 0.377], ["N", 0.6667, 0.8333, 0.377], ["N", 0.5, 0.0, 0.377], ["N", 0.6667, 0.3333, 0.377], ["N", 0.8333, 0.6667, 0.377], ["N", 0.8333, 0.1667, 0.377], ["Ga", 0.0, 0.5, 0.3394], ["Ga", 0.1667, 0.8333, 0.3394], ["Ga", 0.0, 0.0, 0.3394], ["Ga", 0.1667, 0.3333, 0.3394], ["Ga", 0.3333, 0.6667, 0.3394], ["Ga", 0.3333, 0.1667, 0.3394], ["Ga", 0.5, 0.5, 0.3394], ["Ga", 0.6667, 0.8333, 0.3394], ["Ga", 0.5, 0.0, 0.3394], ["Ga", 0.6667, 0.3333, 0.3394], ["Ga", 0.8333, 0.6667, 0.3394], ["Ga", 0.8333, 0.1667, 0.3394], ["N", 0.1667, 0.6667, 0.3271], ["N", 0.3333, 1.0, 0.3271], ["N", 0.1667, 0.1667, 0.3271], ["N", 0.3333, 0.5, 0.3271], ["N", 0.5, 0.8333, 0.3271], ["N", 0.5, 0.3333, 0.3271], ["N", 0.6667, 0.6667, 0.3271], ["N", 0.8333, 1.0, 0.3271], ["N", 0.6667, 0.1667, 0.3271], ["N", 0.8333, 0.5, 0.3271], ["N", 0.0, 0.8333, 0.3271], ["N", 1.0, 0.3333, 0.3271], ["H", 0.3333, 1.0, 0.3075], ["H", 0.1667, 0.1667, 0.3075], ["H", 0.3333, 0.5, 0.3075], ["H", 0.5, 0.8333, 0.3075], ["H", 0.6667, 0.6667, 0.3075], ["H", 0.6667, 0.1667, 0.3075], ["H", 0.8333, 0.5, 0.3075], ["H", 0.0, 0.8333, 0.3075], ["H", 1.0, 0.3333, 0.3075], ["Ga", 0.9997, 0.4996, 0.9963], ["Ga", 0.1717, 0.8372, 0.0003], ["Ga", 0.9993, 0.9985, 1.0], ["Ga", 0.1626, 0.3332, 0.0014], ["Ga", 0.3319, 0.67, 0.9992], ["Ga", 0.3366, 0.171, 0.007], ["Ga", 0.4969, 0.5064, 0.9981], ["Ga", 0.6665, 0.8324, 0.0064], ["Ga", 0.5063, 0.0065, 1.0], ["Ga", 0.6691, 0.3368, 0.9962], ["Ga", 0.8344, 0.6676, 0.9954], ["Ga", 0.834, 0.17, 0.0011], ["N", 0.1662, 0.6685, 0.012], ["N", 0.3385, 0.0044, 0.0133], ["N", 0.1659, 0.1657, 0.0131], ["N", 0.3289, 0.5024, 0.0121], ["N", 0.5003, 0.8352, 0.0127], ["N", 0.5026, 0.3405, 0.0117], ["N", 0.6694, 0.6668, 0.0121], ["N", 0.834, 0.0005, 0.0131], ["N", 0.6684, 0.1711, 0.0121], ["N", 0.8339, 0.503, 0.0105], ["N", 0.002, 0.8343, 0.011], ["N", 0.9989, 0.3357, 0.0131], ["Ga", 0.1653, 0.6652, 0.0491], ["Ga", 0.3336, 0.9986, 0.0507], ["Ga", 0.1651, 0.1666, 0.0507], ["Ga", 0.333, 0.5008, 0.0494], ["Ga", 0.4982, 0.8331, 0.0504], ["Ga", 0.5037, 0.3369, 0.0497], ["Ga", 0.668, 0.6647, 0.0498], ["Ga", 0.8346, 0.0016, 0.0506], ["Ga", 0.667, 0.1683, 0.0494], ["Ga", 0.8343, 0.5008, 0.0479], ["Ga", 0.9993, 0.832, 0.0489], ["Ga", 0.9998, 0.3353, 0.0498], ["N", 0.0, 0.5, 0.0622], ["N", 0.1667, 0.8333, 0.0622], ["N", 0.0, 0.0, 0.0622], ["N", 0.1667, 0.3333, 0.0622], ["N", 0.3333, 0.6667, 0.0622], ["N", 0.3333, 0.1667, 0.0622], ["N", 0.5, 0.5, 0.0622], ["N", 0.6667, 0.8333, 0.0622], ["N", 0.5, 0.0, 0.0622], ["N", 0.6667, 0.3333, 0.0622], ["N", 0.8333, 0.6667, 0.0622], ["N", 0.8333, 0.1667, 0.0622], ["Ga", 0.0, 0.5, 0.0998], ["Ga", 0.1667, 0.8333, 0.0998], ["Ga", 0.0, 0.0, 0.0998], ["Ga", 0.1667, 0.3333, 0.0998], ["Ga", 0.3333, 0.6667, 0.0998], ["Ga", 0.3333, 0.1667, 0.0998], ["Ga", 0.5, 0.5, 0.0998], ["Ga", 0.6667, 0.8333, 0.0998], ["Ga", 0.5, 0.0, 0.0998], ["Ga", 0.6667, 0.3333, 0.0998], ["Ga", 0.8333, 0.6667, 0.0998], ["Ga", 0.8333, 0.1667, 0.0998], ["N", 0.1667, 0.6667, 0.1121], ["N", 0.3333, 1.0, 0.1121], ["N", 0.1667, 0.1667, 0.1121], ["N", 0.3333, 0.5, 0.1121], ["N", 0.5, 0.8333, 0.1121], ["N", 0.5, 0.3333, 0.1121], ["N", 0.6667, 0.6667, 0.1121], ["N", 0.8333, 1.0, 0.1121], ["N", 0.6667, 0.1667, 0.1121], ["N", 0.8333, 0.5, 0.1121], ["N", 0.0, 0.8333, 0.1121], ["N", 1.0, 0.3333, 0.1121], ["Ga", 0.1667, 0.6667, 0.1497], ["Ga", 0.3333, 1.0, 0.1497], ["Ga", 0.1667, 0.1667, 0.1497], ["Ga", 0.3333, 0.5, 0.1497], ["Ga", 0.5, 0.8333, 0.1497], ["Ga", 0.5, 0.3333, 0.1497], ["Ga", 0.6667, 0.6667, 0.1497], ["Ga", 0.8333, 1.0, 0.1497], ["Ga", 0.6667, 0.1667, 0.1497], ["Ga", 0.8333, 0.5, 0.1497], ["Ga", 0.0, 0.8333, 0.1497], ["Ga", 1.0, 0.3333, 0.1497], ["N", 0.0, 0.5, 0.162], ["N", 0.1667, 0.8333, 0.162], ["N", 0.0, 0.0, 0.162], ["N", 0.1667, 0.3333, 0.162], ["N", 0.3333, 0.6667, 0.162], ["N", 0.3333, 0.1667, 0.162], ["N", 0.5, 0.5, 0.162], ["N", 0.6667, 0.8333, 0.162], ["N", 0.5, 0.0, 0.162], ["N", 0.6667, 0.3333, 0.162], ["N", 0.8333, 0.6667, 0.162], ["N", 0.8333, 0.1667, 0.162], ["Ga", 0.0, 0.5, 0.1996], ["Ga", 0.1667, 0.8333, 0.1996], ["Ga", 0.0, 0.0, 0.1996], ["Ga", 0.1667, 0.3333, 0.1996], ["Ga", 0.3333, 0.6667, 0.1996], ["Ga", 0.3333, 0.1667, 0.1996], ["Ga", 0.5, 0.5, 0.1996], ["Ga", 0.6667, 0.8333, 0.1996], ["Ga", 0.5, 0.0, 0.1996], ["Ga", 0.6667, 0.3333, 0.1996], ["Ga", 0.8333, 0.6667, 0.1996], ["Ga", 0.8333, 0.1667, 0.1996], ["N", 0.1667, 0.6667, 0.2118], ["N", 0.3333, 1.0, 0.2118], ["N", 0.1667, 0.1667, 0.2118], ["N", 0.3333, 0.5, 0.2118], ["N", 0.5, 0.8333, 0.2118], ["N", 0.5, 0.3333, 0.2118], ["N", 0.6667, 0.6667, 0.2118], ["N", 0.8333, 1.0, 0.2118], ["N", 0.6667, 0.1667, 0.2118], ["N", 0.8333, 0.5, 0.2118], ["N", 0.0, 0.8333, 0.2118], ["N", 1.0, 0.3333, 0.2118], ["H", 0.3333, 1.0, 0.2314], ["H", 0.1667, 0.1667, 0.2314], ["H", 0.3333, 0.5, 0.2314], ["H", 0.5, 0.8333, 0.2314], ["H", 0.6667, 0.6667, 0.2314], ["H", 0.6667, 0.1667, 0.2314], ["H", 0.8333, 0.5, 0.2314], ["H", 0.0, 0.8333, 0.2314], ["H", 1.0, 0.3333, 0.2314], ["O", 0.5003, 0.4509, 0.5754], ["O", 0.5234, 0.6163, 0.7343], ["O", 0.3507, 0.7105, 0.5749], ["O", 0.8557, 0.6025, 0.7111], ["O", 0.2205, 0.8691, 0.9658], ["O", 0.8432, 0.9734, 0.7383], ["Sr", 0.1532, 0.6637, 0.6181], ["Sr", 0.0265, 0.7912, 0.873], ["O", 0.6654, 0.6813, 0.6524], ["Sr", 0.4795, 0.7387, 0.66], ["O", 0.9696, 0.6636, 0.6401], ["O", 0.1277, 0.0094, 0.8473], ["Sr", 0.0665, 0.4955, 0.8708], ["O", 0.8397, 0.4028, 0.8371], ["O", 0.0088, 0.4939, 0.9621], ["O", 0.5946, 0.9517, 0.6854], ["O", 0.3513, 0.3951, 0.6846], ["Sr", 0.8514, 0.8659, 0.9278], ["Sr", 0.5016, 0.4136, 0.6492], ["Sr", 0.9079, 0.9227, 0.8201], ["Sr", 0.7639, 0.1654, 0.8549], ["O", 0.6447, 0.1106, 0.7502], ["O", 0.849, 0.3275, 0.6289], ["Si", 0.9932, 0.1637, 0.955], ["Sr", 0.2807, 0.4853, 0.9384], ["Sr", 0.0363, 0.688, 0.9362], ["O", 0.3384, 0.7078, 0.9641], ["Sr", 0.5281, 0.8362, 0.7298], ["O", 0.8402, 0.6881, 0.5772], ["O", 0.9288, 0.557, 0.8995], ["Sr", 0.5868, 0.4972, 0.7045], ["O", 0.9808, 0.1675, 0.9246], ["O", 0.0529, 0.2797, 0.8532], ["Sr", 0.0584, 0.3815, 0.8071], ["O", 0.679, 0.649, 0.8982], ["Sr", 0.2901, 0.9519, 0.8252], ["O", 0.5148, 0.9916, 0.574], ["O", 0.4916, 0.8453, 0.6168], ["O", 0.543, 0.3004, 0.6133], ["Sr", 0.9126, 0.7798, 0.6725], ["Sr", 0.5433, 0.6068, 0.819], ["Sr", 0.6209, 0.1542, 0.637], ["O", 0.6314, 0.3115, 0.6697], ["Sr", 0.0746, 0.0443, 0.7637], ["O", 0.8958, 0.2792, 0.7013], ["Sr", 0.3989, 0.4044, 0.7642], ["O", 0.4886, 0.384, 0.8453], ["Si", 0.7096, 0.7492, 0.8724], ["O", 0.204, 0.9725, 0.7359], ["O", 0.6698, 0.4972, 0.7835], ["O", 0.0743, 0.9245, 0.9121], ["O", 0.3381, 0.1612, 0.7938], ["O", 0.652, 0.3242, 0.9622], ["Sr", 0.8903, 0.4512, 0.6714], ["Sr", 0.8995, 0.5898, 0.8046], ["O", 0.3659, 0.1742, 0.5729], ["O", 0.0487, 0.0379, 0.6784], ["Sr", 0.6136, 0.4816, 0.9369], ["Sr", 0.3942, 0.7926, 0.8813], ["O", 0.4957, 0.9877, 0.9652], ["Sr", 0.4148, 0.0868, 0.7577], ["O", 0.7871, 0.7029, 0.8503], ["Sr", 0.5801, 0.2927, 0.8142], ["O", 0.1616, 0.3253, 0.576], ["O", 0.7001, 0.2375, 0.8914], ["O", 0.3394, 0.8655, 0.9234], ["O", 0.2861, 0.7114, 0.7232], ["Si", 0.4975, 0.8476, 0.5861], ["Sr", 0.0555, 0.1162, 0.8832], ["Sr", 0.7536, 0.4141, 0.7481], ["O", 0.9911, 0.0208, 0.9651], ["Sr", 0.1578, 0.1181, 0.602], ["O", 0.1754, 0.2787, 0.7392], ["O", 0.2892, 0.3124, 0.6261], ["O", 0.3758, 0.3257, 0.9171], ["Sr", 0.2422, 0.4865, 0.7127], ["O", 0.2, 0.7475, 0.8539], ["O", 0.0026, 0.5003, 0.578], ["Sr", 0.8149, 0.5023, 0.6058], ["O", 0.5071, 0.2873, 0.7302], ["O", 0.5562, 0.066, 0.8237], ["Sr", 0.0927, 0.7259, 0.7377], ["O", 0.1361, 0.2938, 0.9669], ["O", 0.6275, 0.8277, 0.5751], ["Sr", 0.8471, 0.0366, 0.6941], ["O", 0.2732, 0.5626, 0.8963], ["Sr", 0.2468, 0.2489, 0.8271], ["Sr", 0.9337, 0.2319, 0.7474], ["Sr", 0.4143, 0.4717, 0.8807], ["O", 0.6516, 0.3241, 0.5706], ["O", 0.9504, 0.089, 0.6239], ["Sr", 0.7549, 0.7434, 0.7594], ["O", 0.9517, 0.1414, 0.7942], ["Sr", 0.1188, 0.2763, 0.6561], ["O", 0.8162, 0.9128, 0.88], ["O", 0.5581, 0.7203, 0.8621], ["Sr", 0.2481, 0.1603, 0.7064], ["O", 0.4852, 0.5356, 0.965], ["O", 0.8525, 0.159, 0.9665], ["Sr", 0.9285, 0.241, 0.5955], ["O", 0.3066, 0.4549, 0.8026], ["O", 0.2322, 0.5543, 0.6448], ["O", 0.8344, 0.6866, 0.9608], ["O", 0.9615, 0.0086, 0.5732], ["O", 0.9813, 0.8175, 0.7863], ["Si", 0.3547, 0.8556, 0.9537], ["Sr", 0.8146, 0.3005, 0.9315], ["Sr", 0.3335, 0.5021, 0.6028], ["O", 0.9589, 0.4646, 0.7717], ["Sr", 0.8057, 0.8481, 0.6077], ["O", 0.6851, 0.8157, 0.7962], ["Sr", 0.693, 0.0266, 0.7906], ["Sr", 0.3038, 0.0848, 0.9263], ["Sr", 0.6238, 0.165, 0.7045], ["Sr", 0.7181, 0.4442, 0.8728], ["Si", 0.51, 0.3095, 0.5839]]}, "definitions": "The barrier for holes is the channel's valence edge less the insulator's, and that for electrons is the insulator's conduction edge less the channel's. By our own rule, the glass's valence edge passes over one filled level for every 20 anions, which in oxides usually puts it 0.2 to 0.7 eV under the highest, and with nitrogen can put it further. Its conduction edge passes over up to as many empty levels that are spread over fewer than ten atoms.", "run_times": ["r²SCAN and HSE06 on the channel's crystal (4 atoms): 11 s on 16 vCPUs (Intel Xeon).", "melt, quench and vibrations of the glass with PET-MAD, 6 runs (103 atoms): 1,619 to 1,664 s each on 4 vCPUs (AMD EPYC).", "r²SCAN relaxation of the glass in the DFT code, 6 runs (103 atoms): 164 to 720 s each on 16 vCPUs (AMD EPYC, Intel Xeon).", "levels of the glass in the DFT code, once with HSE06 and twice with dielectric-dependent PBE0, 6 runs (103 atoms): 266 to 634 s each on 16 vCPUs (AMD EPYC, Intel Xeon).", "melt and quench of the insulator on the channel with PET-MAD, 10 runs (284 atoms): 746 to 1,723 s each on 16 vCPUs (AMD EPYC, Intel Xeon).", "r²SCAN relaxation of the stack in the DFT code, 10 runs (374 atoms): 569 to 1,271 s each on 16 vCPUs (AMD EPYC, Intel Xeon)."]}